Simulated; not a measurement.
{"formula": "Sr2PdSi3", "space_group": "P6/mmm", "property": "orbital make-up of the electronic states", "method": {"name": "r²SCAN, with Löwdin's projections of the states", "program": "our DFT code", "known_error": "In our tests on 61 crystals, our DFT code and VASP agreed within 0.05 eV on a centre and 1 point on a share nine times in ten, but another choice of orbitals often changes a share by 10 to 60% of itself, and typically moves a centre by 0.1 eV, or by 0.3 for an early metal's d and 0.7 for a metal's p."}, "notes": ["Our DFT code projects the states on free atoms' orbitals, made orthogonal by Löwdin's method, and our own script averages over energy, so counts and shares are approximate.", "A shell's centre is the mean energy of the middle 80% of its filled states, over all its element's atoms, and its marks are the means around their 10% and 90% points. Its count includes its share of the bonds, so a formally empty shell has one too.", "Energies are from the Fermi level, and states are counted down to −12 eV, or −17 for Si 3p. A shell may have gaps between its marks, so its centre is a mean and needn't be a level. Weight in a distant band can pull a mark far out, and the centre too.", "Densities of states are of both spins, and are converged to about 5%, except beside narrow peaks and in dips. Those at the Fermi level are averaged over about 0.1 eV, so beside a steep edge they take in its tail.", "The rest of the states lies in shells that aren't named, such as most elements' outer s, or in no orbital, as between the atoms. Most metals' empty p shells aren't projected on, so their neighbours' counts and shares take in part of that weight.", "The empty d shell of Sr is projected on for the shares, and not for the counts.", "The d shell of Sr is wide enough to take in part of the neighbours' states, so its weight at the Fermi level can be too high."], "structure": {"cell": {"a": 8.354, "c": 4.578}, "sites": [["Sr", "1a", 0, 0, 0], ["Sr", "3f", 0.5, 0, 0], ["Pd", "2d", "1/3", "2/3", 0.5], ["Si", "6m", 0.1651, 0.3302, 0.5]], "relaxed_in": "r²SCAN", "starting_structure": "a calculated one, made by putting other elements into a structure from the Materials Project or the Crystallography Open Database and relaxing it with the learned potential PET-OMat"}, "values": {"filled_shells": {"Pd 4d": {"electrons_per_atom": 9.5, "centre_eV": -3.21, "lower_mark_eV": -4.4, "upper_mark_eV": -1.7}, "Si 3p": {"electrons_per_atom": 3.3, "centre_eV": -2.66, "lower_mark_eV": -6.3, "upper_mark_eV": -0.6}}, "states_at_the_fermi_level_per_eV_per_atom": 0.33, "mean_states_per_eV_per_atom_in_ranges_from_the_fermi_level": {"−1.5 to 0 eV": 0.53, "−0.3 to 0 eV": 0.34, "0 to 0.3 eV": 0.33, "0 to 1.5 eV": 0.29}, "shares_at_the_fermi_level_percent": {"Si 3p": 54, "Sr 4d": 28, "Pd 4d": 9, "the rest": 9}, "states_at_the_fermi_level_per_eV_per_atom_of_its_element": {"Sr 4d": 0.28, "Pd 4d": 0.17, "Si 3p": 0.35}}, "ground_state": {"method": "r²SCAN", "program": "our DFT code", "energy_above_hull_meV_per_atom": 0, "magnetic_order": "none"}, "notes_on_the_results": {"notes": ["Within 1.5 eV of the Fermi level the density of states, per eV and atom and averaged over about 0.1 eV, is highest (0.79) at the lower end of that range. Within 1.5 eV of the Fermi level it is lowest (0.23) at +0.40 eV."]}, "run_times": {"this_property": ["Our DFT code, r²SCAN single point with density of states, 2 runs (12 atoms, 200 k-points, 1,134-point k-mesh for the density of states): 15 to 16 s each on 16 vCPUs (AMD EPYC).", "Of these, the runs added for the analysis of the shells (methods run: r²SCAN) used 4.0 vCPU-minutes.", "Of these, the runs added for the analysis of the Fermi level (methods run: r²SCAN) used 4.3 vCPU-minutes.", "A calculation may also rest on runs that weren't added for it."]}}